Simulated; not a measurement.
{"formula": "VPd8", "space_group": "I4/mmm", "property": "altermagnetism and spin splitting", "method": {"name": "r²SCAN", "program": "dft", "known_error": "Its classing of a given order agreed with a second analysis for all 137 antiferromagnets in our tests, so it is as sure as the calculated order and structure."}, "notes": ["The remaining notes are on the crystal's structure and ground state.", "r²SCAN can give a metal moments that are too large, or that the real one lacks, and can choose the wrong order."], "caution": "The crystal's structure or ground state is in some doubt; see the notes after the results.", "values": {"is_altermagnet": false, "largest_spin_moment_within_a_sphere_μB": 1.05}, "structure": {"cell": {"a": 8.26, "c": 3.865}, "sites": [["V", "2a", 0, 0, 0], ["Pd", "8h", 0.3379, 0.3379, 0], ["Pd", "8i", 0.3287, 0, 0]], "relaxed_in": "r²SCAN", "starting_structure": "a calculated one from the Alexandria database"}, "ground_state": {"method": "r²SCAN", "program": "dft", "energy_above_hull_meV_per_atom": 0, "magnetic_order": "antiferromagnetic", "kind_of_order_is_decided_in_this_method": false}, "notes_on_the_results": {"notes": ["In the calculated order, spins are opposed in all of the V–V pairs at 3.87 Å. The real crystal's pattern can be another.", "It isn't an altermagnet, since a translation takes one spin's atoms to the other's, which makes the two spins' bands the same at every k-point. None of the orders that were searched is one.", "The remaining notes are on the crystal's structure and ground state.", "The magnetic order is undecided, since the lowest states are too close to rank with confidence."]}}